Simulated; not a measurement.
{"formula": "NaHf2(AsO4)3", "space_group": "R-3c", "property": "large polarons", "method": {"name": "r²SCAN, by Fröhlich's model and Feynman's solution of it, from the band masses, the Born charges and the vibrations at Γ", "program": "dft", "known_error": "In our tests on six simple semiconductors and halides, the electrons' coupling lay within 20% of the value that follows from measurements in five (listed by Devreese, arXiv:cond-mat/0004497) and was half of it in CuCl (whose measured phonon we took from memory), and holes, edges of d or f bands and compounds of Pb, Bi or Po weren't tested."}, "notes": ["Spin–orbit coupling is left out. Where an edge is made of the levels of Hf or As, other than s levels, it can change that carrier's mass severalfold, and the other values change with the mass.", "Masses are in electron masses, at the polar phonons' energy from each band edge, and α is the Fröhlich coupling. The model leaves out short-range forces, which can trap a carrier whatever its α.", "The remaining notes are on the crystal's structure and ground state.", "The gap in r²SCAN is typically 20 to 30% too narrow, by our tests."], "caution": "Some of these results are doubtful; see the notes after them.", "structure": {"cell": {"a": 9.168, "c": 22.932}, "sites": [["Na", "6b", 0, 0, 0], ["Hf", "12c", 0, 0, 0.1426], ["As", "18e", 0.2909, 0, 0.25], ["O", "36f", 0.0111, 0.1923, 0.1902], ["O", "36f", 0.0227, 0.1838, 0.9166]], "relaxed_in": "r²SCAN", "starting_structure": "a calculated one from the Materials Cloud three-dimensional crystals database, as copied in the data set Massive Atomic Diversity"}, "values": {"electron_frohlich_coupling": 2.61, "electron_polaron_binding_meV": 174, "electron_polaron_mass_m_e": 0.94, "hole_frohlich_coupling": 5.56, "hole_polaron_binding_meV": null, "hole_polaron_mass_m_e": null, "mean_longitudinal_polar_phonon_meV": 64}, "ground_state": {"method": "r²SCAN", "program": "dft", "energy_above_hull_meV_per_atom": 0, "magnetic_order": "none"}, "notes_on_the_results": {"notes": ["ε∞ is 2.93 and ε₀ is 9.13, and 1/ε∞ − 1/ε₀, as a mean over directions, is 0.231. The longitudinal polar modes that screen most lie between 35 and 126 meV. One mean stands for them only roughly.", "Electrons, at Γ: the conductivity mass is 0.55, and α uses ⟨√m⟩² = 0.55. Summed over the polar modes, α is 2.61, and with a mean phonon of 64 meV the length √(ħ/2mω) is 10.3 Å. The polaron is bound by 174 meV, and its mass is 0.94.", "Holes, at Γ: the conductivity mass is 2.3, and α uses ⟨√m⟩² = 2.5. Summed over the polar modes, α is 5.56, and with a mean phonon of 64 meV the length √(ħ/2mω) is 4.8 Å. The polaron is bound by 395 meV, and its mass is 19. With the band's anisotropy, the coupling is taken to add to the polaron's mass as α = 6.28 would in a round band. By direction and band, the masses run from about 1.7 to 6.7 or more, so one mass stands for them only roughly. The polaron's binding and mass count as no value, since so strongly coupled a carrier may well trap itself and hop, which a large polaron's model doesn't describe."]}, "run_times": {"this_property": ["r²SCAN DFPT Γ-point phonons, permittivity and Born charges with their ground state (36 atoms, 16 k-points, further k-points of its own for the field's response): 96 s on 16 vCPUs (AMD EPYC).", "r²SCAN single point with band energies (36 atoms, 16 k-points, bands at 56 k-points): 36 s on 16 vCPUs (Intel Xeon).", "Together these used 35 vCPU-minutes."]}}